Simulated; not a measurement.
{"formula": "Na2SnS2F2", "space_group": "C2/m", "property": "refractive index and optical absorption", "method": {"name": "r²SCAN by independent particles, moved to HSE06's gap, without excitons, local fields, phonons or spin–orbit coupling", "program": "dft", "known_error": "In our tests on 54 crystals with direct gaps over 1.2 eV, it missed the refractive index measured below the gap by 3% on average, while Abbe numbers were about a quarter too high, and absorption near the edge was often only half the measured."}, "notes": ["The onsets share the error of HSE06's gap. In our tests on 150 semiconductors to which it gave 1 to 4 eV, HSE06 missed the measured gap by 0.3 eV on average, and was up to about 1 eV too narrow in ionic ones.", "Coordinates of k are in the reciprocal axes of the conventional cell.", "The remaining notes are on the crystal's structure and ground state.", "The gap in r²SCAN is typically 20 to 30% too narrow, by our tests."], "structure": {"cell": {"a": 12.435, "b": 3.602, "c": 6.744, "beta": 121.65}, "sites": [["Na", "4i", 0.1991, 0, 0.6622], ["Sn", "2a", 0, 0, 0], ["S", "4i", 0.4306, 0, 0.1662], ["F", "4i", 0.1812, 0, 0.3054]], "relaxed_in": "r²SCAN", "starting_structure": "a calculated one from the Alexandria database"}, "values": {"refractive_index_at_long_wavelengths": 1.94, "electronic_permittivity": 3.78, "refractive_index_at_589_nm": 2.01, "refractive_index_at_589_nm_by_polarisation": {"at 57° from a": 1.78, "at 26° from c": 2.06, "along b": 2.17}, "birefringence_at_long_wavelengths": 0.344, "birefringence_at_589_nm": 0.395, "abbe_number": 20, "onset_of_direct_absorption_at_1_per_μm_eV": 3.5, "onset_above_band_gap_eV": 0.79, "onset_of_direct_absorption_at_10_per_μm_eV": 4.63, "direct_absorption_at_589_nm_per_μm": 0, "efficiency_of_an_ideal_solar_cell_0.5_μm_thick_by_direct_absorption_percent": 1.4}, "ground_state": {"method": "r²SCAN", "program": "dft", "energy_above_hull_meV_per_atom": 23, "magnetic_order": "none"}, "notes_on_the_results": {"notes": ["Every transition is moved up by 0.63 eV, which makes the least direct gap 2.97 eV, as in HSE06. The band gap in HSE06 is 2.71 eV, and without phonons nothing is absorbed between the two.", "The transition across r²SCAN's least direct gap, at the zone-boundary point k = (0.5, 0.5, 0), is forbidden or nearly so: its Kane energy 2|p|²/m is under 0.01 eV. The first transition at that point whose mean Kane energy is 1 eV or more lies 2.88 eV higher.", "Direct absorption that is under 1 per μm, but can still matter in a thick piece, begins at the least direct gap of 2.97 eV.", "Some polarisation reaches 1 per μm at 3.40 eV, and at 4.27 eV all of them do, a spread of 0.86 eV. The first polarisation lies at 15° from a and the last along b, 90° apart.", "Up to 10 eV, the mean ε₂, smoothed by 0.1 eV, has 5 peaks, of which the lowest in energy and the most prominent are 3.3 at 5.2 eV, 7.1 at 6.3 eV, 6.2 at 7.9 eV and 4.2 at 9.5 eV.", "Sunlight (AM1.5G) offers 3.9 mA/cm² above the band gap of 2.71 eV, of which a film 500 nm thick on a mirror, with no reflection at its front, absorbs 0.6 by direct transitions. With only the radiative loss of a perfect absorber with that gap, a film's efficiency would be 1.4%."]}, "run_times": {"this_property": ["HSE06 single point with band energies (7 atoms, 80 k-points, bands at 3 k-points): 17 s on 16 vCPUs (Intel Xeon).", "r²SCAN single point with independent-particle optics (7 atoms, 135 k-points, 55 bands, k·p interpolation between the k-points): 38 s on 4 vCPUs (Intel Xeon).", "r²SCAN single point with independent-particle optics (7 atoms, 135 k-points, 1 k-point for the optics, 12 empty bands): 12 s on 4 vCPUs (Intel Xeon).", "Together these used 7.9 vCPU-minutes."]}}